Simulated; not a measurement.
{"formula": "V2FeGa", "space_group": "F-43m", "property": "magnetic ground state among collinear orders", "method": {"name": "r²SCAN", "program": "dft", "known_error": "On metals of V to Ni other than oxides and halides in our tests, it told rightly whether a magnet has a net moment or is an antiferromagnet in 82 of 96, made strong magnets' net moments 14% too large on average, and gave moments to 13 of 22 that have no magnetic order. Its competing phases and elements may have used any of our builds. Put on one zero, their energies agreed within 0.13 meV per atom in nine of ten, but about one magnetic run in fifty ended in another state."}, "notes": ["The moments are spins alone, and a site's is that within a sphere whose radius is about 0.4 of its atom's shortest bond.", "A label such as V1 counts that element's sites, in the structure's order.", "Moments that are too large can reverse the polarisation's sign, as they do in iron.", "r²SCAN puts the magnetic metals Cr, Fe and Co too low in energy beside many of their compounds, so one that has been made can seem unstable, most of all where that element is among its competing phases.", "In our tests r²SCAN made most magnetic metals' net moments too large, a few by over half. A weak moment can be several times too large, and even a large one may not be real.", "r²SCAN's large moments on V made several metals' volumes over 5% too large in our tests."], "caution": "Some of these results are doubtful; see the notes after them.", "structure": {"cell": {"a": 5.922}, "sites": [["V", "4a", 0, 0, 0], ["V", "4c", 0.25, 0.25, 0.25], ["Fe", "4b", 0.5, 0.5, 0.5], ["Ga", "4d", 0.75, 0.75, 0.75]], "relaxed_in": "r²SCAN", "starting_structure": "a calculated one from the Open Quantum Materials Database"}, "values": {"magnetic_order": "ferrimagnetic", "kind_of_order_is_decided_in_this_method": true, "net_moment_μB_per_formula_unit": 2.95, "magnetisation_T": 0.66, "site_moments_μB": {"V1": 1.74, "V2": -0.86, "Fe": 2.0}, "spin_polarisation_at_fermi_level_percent": -30, "list_of_orders": [{"order": "the ground state's order (spins opposed in all of the V1–V2 pairs at 2.56 Å and none of the Fe–V1 pairs at 2.96 Å)", "energy_meV_per_magnetic_atom": 0}, {"order": "spins opposed in 3/4 of the V1–V2 pairs at 2.56 Å and half of the Fe–V1 pairs at 2.96 Å (0.4 to 1.6 μB on V)", "energy_meV_per_magnetic_atom": 74}, {"order": "spins opposed in 2/3 of the Fe–V1 pairs at 2.96 Å (1.5 μB on only half of the V)", "energy_meV_per_magnetic_atom": 103}]}, "ground_state": {"method": "r²SCAN", "program": "dft", "energy_above_hull_meV_per_atom": 41}, "notes_on_the_results": {"notes": ["By their coarse meshes of k-points, the list's energies can be several meV off.", "The polarisation is averaged over about 0.1 eV, and is negative since it favours the minority spin.", "Spins are opposed in all of the Fe–V2 pairs at 2.56 Å and in all of the V1–V2 pairs at 2.56 Å.", "This is the lowest state found from 15 collinear starts. The list's distances and energies, per V or Fe atom, are from rougher runs with fewer k-points, on the structure relaxed from parallel spins. Some spins of a parallel start turned over by themselves, so there is no relaxed parallel state to compare with. The list leaves out the state without moments, which lies at +271."]}}